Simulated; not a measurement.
{"formula": "Zr4CO", "space_group": "Pnc2", "property": "orbital make-up of the electronic states", "method": {"name": "r²SCAN, with Löwdin's projections of the states", "program": "our DFT code", "known_error": "In our tests on 61 crystals, our DFT code and VASP agreed within 0.05 eV on a centre and 1 point on a share nine times in ten, but another choice of orbitals often changes a share by 10 to 60% of itself, and typically moves a centre by 0.1 eV, or by 0.3 for an early metal's d and 0.7 for a metal's p."}, "notes": ["Our DFT code projects the states on free atoms' orbitals, made orthogonal by Löwdin's method, and our own script averages over energy, so counts and shares are approximate.", "A shell's centre is the mean energy of the middle 80% of its filled states, over all its element's atoms, and its marks are the means around their 10% and 90% points. Its count includes its share of the bonds, so a formally empty shell has one too.", "What a shell has below the lowest energy that is counted, as in the 2s bands of N, O and F, is left out, so its count can be short.", "Energies are from the Fermi level, and states are counted down to −12 eV. A shell may have gaps between its marks, so its centre is a mean and needn't be a level. Weight in a distant band can pull a mark far out, and the centre too.", "Densities of states are of both spins, and are converged to about 5%, except beside narrow peaks and in dips. Those at the Fermi level are averaged over about 0.1 eV, so beside a steep edge they take in its tail.", "The rest of the states lies in shells that aren't named, such as most elements' outer s, or in no orbital, as between the atoms. Most metals' empty p shells aren't projected on, so their neighbours' counts and shares take in part of that weight."], "structure": {"cell": {"a": 5.736, "b": 5.285, "c": 6.51}, "sites": [["Zr", "4c", 0.169, 0.2453, 0], ["Zr", "4c", 0.3326, 0.7394, 0.2467], ["C", "2a", 0, 0, 0.7512], ["O", "2b", 0.5, 0, 0.9992]], "relaxed_in": "r²SCAN", "starting_structure": "a calculated one from the Alexandria database"}, "values": {"filled_shells": {"Zr 4d": {"electrons_per_atom": 2.9, "centre_eV": -1.92, "lower_mark_eV": -6.2, "upper_mark_eV": -0.3}, "C 2p": {"electrons_per_atom": 3.3, "centre_eV": -3.24, "lower_mark_eV": -4.1, "upper_mark_eV": -1.6}, "O 2p": {"electrons_per_atom": 4.8, "centre_eV": -6.78, "lower_mark_eV": -7.2, "upper_mark_eV": -5.6}}, "states_at_the_fermi_level_per_eV_per_atom": 0.66, "mean_states_per_eV_per_atom_in_ranges_from_the_fermi_level": {"−1.5 to 0 eV": 0.78, "−0.3 to 0 eV": 0.71, "0 to 0.3 eV": 0.71, "0 to 1.5 eV": 0.5}, "shares_at_the_fermi_level_percent": {"Zr 4d": 82, "C 2p": 5, "O 2p": 2, "the rest": 11}, "states_at_the_fermi_level_per_eV_per_atom_of_its_element": {"Zr 4d": 0.81, "C 2p": 0.19, "O 2p": 0.074}}, "ground_state": {"method": "r²SCAN", "program": "our DFT code", "energy_above_hull_meV_per_atom": 70, "magnetic_order": "none"}, "notes_on_the_results": {"notes": ["Within 1.5 eV of the Fermi level the density of states, per eV and atom and averaged over about 0.1 eV, is highest (0.94) at −0.70 eV. It stays above half of that from −2.08 to +0.42 eV. Within 1.5 eV of the Fermi level it is lowest (0.32) at +0.60 eV."]}, "run_times": {"this_property": ["Our DFT code, r²SCAN single point with density of states (12 atoms, 252 k-points, 1,560-point k-mesh for the density of states): 47 s on 16 vCPUs (AMD EPYC)."]}}